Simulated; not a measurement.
{"formula": "Sc2MoRu5B2", "space_group": "P4/mbm", "property": "Mössbauer parameters", "of": {"nucleus": "99Ru"}, "method": {"name": "r²SCAN", "program": "dft", "known_error": "In our tests its isomer shifts missed 11 measured ones by 0.06 mm/s on average, of a range of 1.9."}, "notes": ["The parameters are for atoms at rest. Velocities are for the γ ray of 89.4 keV. The coupling is eQVzz, for the excited level's tabulated quadrupole moment Q of +231 mb (Stone, IAEA, INDC(NDS)-0833, 2021). A site's number counts its element's sites in the structure's order.", "The isomer shift is against Ru metal, from the density at the nucleus by a straight line that is fitted to the measured shifts of 11 sites. Four of those are complex ions, which we calculated in salts of our own choice. We haven't compared this nucleus's calculated couplings with measured ones.", "Where the asymmetry is near 1, the signs and Vzz's axis say little."], "structure": {"cell": {"a": 9.384, "c": 3.028}, "sites": [["Sc", "4g", 0.1743, 0.6743, 0], ["Mo", "2a", 0, 0, 0], ["Ru", "2c", 0, 0.5, 0.5], ["Ru", "8j", 0.0713, 0.2147, 0.5], ["B", "4g", 0.3791, 0.8791, 0]], "relaxed_in": "r²SCAN", "starting_structure": "a calculated one from the Alexandria database"}, "values": {"sites": {"Ru1": {"isomer_shift_mm_per_s": -0.12, "quadrupole_coupling_mm_per_s": -0.56, "Vzz_1e21_V_per_m2": -7.19, "asymmetry": 0.41, "Vzz_axis": "at right angles to c"}, "Ru2": {"isomer_shift_mm_per_s": -0.11, "quadrupole_coupling_mm_per_s": -0.24, "Vzz_1e21_V_per_m2": -3.14, "asymmetry": 0.83, "Vzz_axis": "at right angles to c"}}, "mean_isomer_shift_mm_per_s": -0.11}, "ground_state": {"method": "r²SCAN", "program": "dft", "energy_above_hull_meV_per_atom": 0, "magnetic_order": "none"}, "notes_on_the_results": {"notes": ["By Löwdin's projections, Ru1's d orbitals hold 7.31 electrons, and dxy + dx²−y² − (dxz + dyz)/2 − dz² is +0.24, with z along the axis of Vzz; Ru2's d orbitals hold 7.31 electrons, and dxy + dx²−y² − (dxz + dyz)/2 − dz² is +0.17, with z along the axis of Vzz. These counts move charge from anions to cations, so they compare only between sites with like neighbours, and to about 0.03 electron. A positive imbalance makes Vzz more positive, but uneven p orbitals, which aren't counted, often outweigh it."]}, "run_times": {"this_property": ["r²SCAN single point with electric field gradients, 2 runs (20 atoms): 14 s (324 k-points) and 18 s (700 k-points) on 16 vCPUs (AMD EPYC).", "r²SCAN single point (20 atoms, 324 k-points): 26 s on 16 vCPUs (Intel Xeon).", "Together these used 15 vCPU-minutes."]}}